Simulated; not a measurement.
{"formula": "PtAsP", "space_group": "P2_1/c", "property": "band gap", "method": {"name": "HSE06, without phonons or spin–orbit coupling, but for the values that name the coupling", "program": "dft", "known_error": "In our tests HSE06 closed several narrow gaps, of up to 0.3 eV, and an optical one of 0.75 eV. A zero can also be false where the real crystal has a lower symmetry."}, "caution": "The crystal's structure or ground state is in some doubt; see the notes after the results.", "structure": {"cell": {"a": 6.023, "b": 5.875, "c": 6.016, "beta": 102.17}, "sites": [["Pt", "4e", 0.2387, 0.0096, 0.246], ["As", "4e", 0.3464, 0.6176, 0.154], ["P", "4e", 0.1471, 0.1172, 0.8526]], "relaxed_in": "r²SCAN", "starting_structure": "a calculated one from the Alexandria database"}, "values": {"band_gap_eV": 0.0, "band_gap_with_spin_orbit_eV": 0.0}, "ground_state": {"method": "r²SCAN", "program": "dft", "energy_above_hull_meV_per_atom": 54, "band_gap_eV": 0.0, "band_gap_with_spin_orbit_eV": 0.0, "magnetic_order": "none"}, "notes_on_the_results": {"notes": ["The valence and conduction bands overlap, by at least 0.03 eV.", "When HSE06 is made self-consistent with spin–orbit coupling, any gap is still under 0.05 eV.", "The remaining notes are on the crystal's structure and ground state.", "Another structure of this formula, one from the Materials Project in space group P2_13, lies 36 meV per atom below the crystal."]}, "run_times": {"this_property": ["HSE06 single point with band energies (12 atoms, 80 k-points, bands at 6 k-points): 32 s on 16 vCPUs (AMD EPYC).", "HSE06+SOC single point with band energies (12 atoms, 80 k-points, bands at 3 k-points): 3.6 min on 32 vCPUs (AMD EPYC).", "Together these used 2.1 vCPU-hours."]}}